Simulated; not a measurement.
{"formula": "Rb2Se2", "space_group": "P-62m", "property": "Seebeck coefficient against doping and temperature", "of": {"carriers": "holes"}, "method": {"name": "Boltzmann equation at a constant relaxation time, on HSE06's bands with spin–orbit coupling, as our own script fitted them to its levels and r²SCAN's", "program": "The DFT code and BoltzTraP2 26.3.1", "known_error": "In our only tests with gaps over 1 eV in r²SCAN, on three oxides and TiCoSb, whose gaps reach 2.2 eV, it fell short of all 14 measured coefficients, typically by a third. Our checks add no k-points between the lines that a note describes, so a value can occasionally be off by several times what they show, above all where many bands cross near an edge, as in a supercell."}, "notes": ["Each mass is that of one parabolic band with as many holes and the same conductivity or Seebeck coefficient.", "While one sign of carrier conducts, the coefficient depends on how the relaxation time changes with energy, and not on its length. The second set of values has scattering in proportion to the density of states, which in doped crystals missed measurements by more, nearly always falling short, and sometimes had the wrong sign.", "Doping only moves the Fermi level in the static crystal's bands, which is crude at 10²¹ per cm³. Phonon drag and polarons are left out, and whether the crystal can be so doped or so heated isn't calculated.", "The remaining notes are on the crystal's structure and ground state.", "A real form can lie above another if it is made at high pressure or temperature. DFT can also misrank two forms, as r²SCAN puts rutile above anatase, and hcp Co above bcc.", "The gap in r²SCAN+rVV10 is typically 20 to 30% too narrow, by our tests."], "caution": "Some of these results are doubtful; see the notes after them.", "values": {"net_doping_per_cm3": [1e+18, 1e+19, 1e+20, 1e+21], "seebeck_coefficient_microvolt_per_K": {"300 K": [621, 424, 236, 103], "600 K": [736, 538, 342, 164], "900 K": [786, 588, 391, 200]}, "seebeck_coefficient_with_scattering_by_density_of_states_microvolt_per_K": {"300 K": [549, 351, 163, 32], "600 K": [656, 458, 263, 101], "900 K": [719, 523, 327, 146]}, "seebeck_coefficient_by_axis_microvolt_per_K": {"a": {"300 K": [592, 394, 202, null], "600 K": [675, 477, 281, 98], "900 K": [728, 530, 332, 143]}, "c": {"300 K": [632, 435, 247, 115], "600 K": [749, 551, 355, 174], "900 K": [795, 598, 400, 206]}}, "conductivity_over_relaxation_time_1e18_per_ohm_m_s": {"300 K": [0.013, 0.13, 1.2, 9.7], "600 K": [0.0098, 0.098, 0.96, 8.4], "900 K": [0.0079, 0.079, 0.78, 7.1]}, "conductivity_over_relaxation_time_by_axis_1e18_per_ohm_m_s": {"a": {"300 K": [0.0051, 0.05, 0.47, null], "600 K": [0.0026, 0.026, 0.25, 1.6], "900 K": [0.0016, 0.016, 0.15, 1.2]}, "c": {"300 K": [0.029, 0.29, 2.8, 24], "600 K": [0.024, 0.24, 2.4, 22], "900 K": [0.02, 0.2, 2.0, 19]}}, "undoped_seebeck_coefficient_microvolt_per_K": {"900 K": -862}, "undoped_seebeck_coefficient_with_scattering_by_density_of_states_microvolt_per_K": {"900 K": -996}, "undoped_seebeck_coefficient_by_axis_microvolt_per_K": {"a": {"900 K": -625}, "c": {"900 K": -883}}, "undoped_conductivity_over_relaxation_time_1e18_per_ohm_m_s": {"900 K": 0.00032}, "undoped_conductivity_over_relaxation_time_by_axis_1e18_per_ohm_m_s": {"a": {"900 K": 3.8e-05}, "c": {"900 K": 0.00088}}, "undoped_carriers_of_each_sign_per_cm3": {"900 K": 4500000000000000.0}, "fermi_level_below_the_valence_band_top_eV": {"300 K": [-0.12, -0.06, 0.01, 0.1], "600 K": [-0.31, -0.19, -0.07, 0.07], "900 K": [-0.53, -0.35, -0.17, 0.03]}, "conductivity_mass_in_electron_masses": {"300 K": [2.2, 2.2, 2.3, 2.9], "600 K": [2.9, 2.9, 2.9, 3.4], "900 K": [3.6, 3.6, 3.6, 4.0]}, "seebeck_mass_in_electron_masses": {"300 K": [2.7, 2.7, 2.8, 3.7], "600 K": [3.3, 3.3, 3.3, 3.5], "900 K": [3.2, 3.2, 3.2, 3.2]}, "highest_power_factor_over_relaxation_time_1e10_W_per_m_K2_s": {"300 K": 10, "600 K": 23, "900 K": 28}, "doping_at_that_power_factor_per_cm3": {"300 K": 1e+21, "600 K": 1e+21, "900 K": 1e+21}, "seebeck_coefficient_at_that_power_factor_microvolt_per_K": {"300 K": 103, "600 K": 164, "900 K": 200}, "gap_of_these_bands_eV": 1.74}, "structure": {"cell": {"a": 9.272, "c": 6.145}, "sites": [["Rb", "3f", 0.3134, 0, 0], ["Rb", "3g", 0.6479, 0, 0.5], ["Se", "2e", 0, 0, 0.3045], ["Se", "4h", "1/3", "2/3", 0.1969]], "relaxed_in": "r²SCAN+rVV10", "starting_structure": "a calculated one from the Materials Project"}, "ground_state": {"method": "r²SCAN+rVV10", "program": "dft", "energy_above_hull_meV_per_atom": 14, "magnetic_order": "none"}, "notes_on_the_results": {"notes": ["The bands are r²SCAN's, corrected by a fit to HSE06's own levels at 34 k-points. Near the edges the fit misses a point that is left out of it by about 1 meV, on average.", "The bands have a gap of 1.74 eV, against a gap of 1.10 eV in r²SCAN with spin–orbit coupling.", "Within 0.3 eV of their top, the valence bands have maxima at Γ (one valley), at K (one valley, in one spin–orbit branch, 0.12 eV lower), at K (2 valleys, 0.13 eV lower) and at Γ (one valley, 0.26 eV lower). Valleys with a barrier of under 15 meV between them count as one. Where the coupling parts the spins, a valley that is named for a point may lie beside it. Where two bands cross, the interpolation can make the crossing look like a valley.", "The sums count the calculated bands' states within 1.2 eV of the band edges, with BoltzTraP2's limit on the Fermi function's argument (fd._FD_XMAX) set to 60. For the second set, our script finds the mean squared velocity at each energy in bins of 0.005 meV, on up to eight randomly shifted k-meshes.", "BoltzTraP2 interpolated the bands from 218 k-points that symmetry leaves distinct, and misses further points near the edges by about 1 meV. The crystal's lattice planes lie up to 8.0 Å apart, so each k-point near a band edge was put on a line of 16 across the zone, at right angles to those planes. As a check, the sums were repeated with lines of half as many, with other random shifts. That changes the given tables of Seebeck coefficients and conductivities by 5% or less, with a coefficient's size taken as at least 86 μV/K and at most 500. Any that it changes by over 5%, or doesn't give, is null, as is an axis's coefficient wherever its conductivity is. So is any mass or power factor that rests on one, or itself changes by over 10%, or whose best doping isn't settled.", "The undoped values hang on the gap, and the coefficient above all on the assumption that electrons and holes have the same relaxation time. At 900 K they hold only for a perfect crystal, since a real one's defects can outnumber so few carriers. At 300 and 600 K so few carriers cross the gap that they aren't given.", "The values without an axis are for grains of all orientations side by side. It can conduct under 5% as well in the plane of a and b as it does at best, so the coefficient there is of little use.", "The highest power factor is sought among the dopings of 10¹⁷ to 10²¹ per cm³ that give the coefficient the carriers' own sign, and leave the Fermi level within 0.5 eV of the gap. At 300, 600 and 900 K it is still rising at one of those limits.", "The remaining notes are on the crystal's structure and ground state.", "The crystal lies 14 meV per atom above another structure of this formula, one built by analogy with a form of RbTe, in space group Pbam."]}, "run_times": {"this_property": ["r²SCAN single point, 2 runs (12 atoms): 17 s (36 k-points) and 27 s (96 k-points) on 4 vCPUs (AMD EPYC).", "r²SCAN single point with band energies (12 atoms, 36 k-points, bands at 44 k-points): 20 s on 16 vCPUs (AMD EPYC).", "r²SCAN single point with band energies, 2 runs (12 atoms, 36 k-points): 22 s (bands at 6 k-points) and 25 s (bands at 12 k-points) on 4 vCPUs (AMD EPYC).", "r²SCAN+SOC single point with band energies, 4 runs (12 atoms, 36 k-points): from 10 s (bands at 4 k-points) to 2.3 min (bands at 62 k-points) on 16 vCPUs, summing to 4.5 min.", "Gaussian-process model of a hybrid's correction to the bands, 3 runs: 1 to 2 s each on 4 vCPUs (AMD EPYC), summing to 4 s.", "HSE06+SOC single point with band energies, 3 runs (12 atoms, 12 k-points, light settings): from 6.1 min (bands at 12 k-points) to 9.4 min (bands at 9 k-points) on 32 vCPUs (Intel Xeon), summing to 24 min.", "r²SCAN+SOC single point with band energies, 2 runs (12 atoms, 36 k-points, bands at 57 k-points): 2.6 to 2.7 min each on 16 vCPUs (Intel Xeon).", "BoltzTraP2, band interpolation and Boltzmann transport, 2 runs (12 atoms, 18 bands): 12 s (218 irreducible k-points) and 13 s (155 irreducible k-points) on 4 vCPUs (AMD EPYC).", "BoltzTraP2, band interpolation and search for valleys (12 atoms, 18 bands, 110 irreducible k-points): 3 s on 4 vCPUs (AMD EPYC).", "Together these used 16 vCPU-hours."]}}